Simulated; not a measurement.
{"formula": "Sr16V12O39", "space_group": "P1", "property": "electric field gradients and quadrupole couplings", "method": {"name": "r²SCAN+U (U = 1 eV on V)", "program": "dft", "known_error": "In our tests on 74 crystals, none a known magnet or with a U, 83 quadrupole couplings lay typically 10% from the measured ones, but small ones can be far off, and in four salts with nearly degenerate d orbitals Fe's Mössbauer splittings were mostly 1.6 to 3 times too large."}, "notes": ["The gradients are for atoms at rest. Vzz is the tensor's principal value of largest size. A coupling is the size of eQVzz/h, for the isotope's tabulated quadrupole moment Q (Stone, IAEA, INDC(NDS)-0833, 2021). A site's number counts its element's sites in the structure's order.", "The gradients are those of the magnetic state, whose order, uneven filling of the orbitals or slight distortion can give a site a gradient or an asymmetry that the structure's symmetry forbids. Where it makes a site's atoms differ, the largest is given. An NQR line leaves out the hyperfine field of that order, which would split it.", "The remaining notes are on the crystal's structure and ground state.", "In our tests on oxides, the gap in r²SCAN with a U missed measured ones by 0.5 eV on average, and was about as often too wide as too narrow.", "r²SCAN+U can choose the wrong magnetic order, or give one to a crystal that really has none."], "caution": "Some of these results are doubtful; see the notes after them.", "values": {"sites": {"Sr1": {"Vzz_1e21_V_per_m2": -2.08, "asymmetry": 0.32, "isotope": "87Sr", "quadrupole_coupling_size_MHz": 15.3, "highest_NQR_line_MHz": 2.53}, "Sr2": {"Vzz_1e21_V_per_m2": -3.03, "asymmetry": 0.48, "isotope": "87Sr", "quadrupole_coupling_size_MHz": 22.3, "highest_NQR_line_MHz": 3.65}, "Sr3": {"Vzz_1e21_V_per_m2": -4.28, "asymmetry": 0.4, "isotope": "87Sr", "quadrupole_coupling_size_MHz": 31.5, "highest_NQR_line_MHz": 5.19}, "Sr4": {"Vzz_1e21_V_per_m2": -3.09, "asymmetry": 0.51, "isotope": "87Sr", "quadrupole_coupling_size_MHz": 22.8, "highest_NQR_line_MHz": 3.72}, "Sr5": {"Vzz_1e21_V_per_m2": -2.41, "asymmetry": 0.75, "isotope": "87Sr", "quadrupole_coupling_size_MHz": 17.8, "highest_NQR_line_MHz": 2.82}, "Sr6": {"Vzz_1e21_V_per_m2": -3.59, "asymmetry": 0.18, "isotope": "87Sr", "quadrupole_coupling_size_MHz": 26.5, "highest_NQR_line_MHz": 4.4}, "Sr7": {"Vzz_1e21_V_per_m2": -5.04, "asymmetry": 0.5, "isotope": "87Sr", "quadrupole_coupling_size_MHz": 37.2, "highest_NQR_line_MHz": 6.07}, "Sr8": {"Vzz_1e21_V_per_m2": 2.0, "asymmetry": 0.82, "isotope": "87Sr", "quadrupole_coupling_size_MHz": 14.7, "highest_NQR_line_MHz": 2.32}, "Sr9": {"Vzz_1e21_V_per_m2": -2.11, "asymmetry": 0.33, "isotope": "87Sr", "quadrupole_coupling_size_MHz": 15.5, "highest_NQR_line_MHz": 2.57}, "Sr10": {"Vzz_1e21_V_per_m2": -2.67, "asymmetry": 0.56, "isotope": "87Sr", "quadrupole_coupling_size_MHz": 19.7, "highest_NQR_line_MHz": 3.2}, "Sr11": {"Vzz_1e21_V_per_m2": -4.88, "asymmetry": 0.34, "isotope": "87Sr", "quadrupole_coupling_size_MHz": 36.0, "highest_NQR_line_MHz": 5.94}, "Sr12": {"Vzz_1e21_V_per_m2": -3.05, "asymmetry": 0.52, "isotope": "87Sr", "quadrupole_coupling_size_MHz": 22.5, "highest_NQR_line_MHz": 3.66}, "Sr13": {"Vzz_1e21_V_per_m2": -2.4, "asymmetry": 0.77, "isotope": "87Sr", "quadrupole_coupling_size_MHz": 17.7, "highest_NQR_line_MHz": 2.8}, "Sr14": {"Vzz_1e21_V_per_m2": -3.28, "asymmetry": 0.2, "isotope": "87Sr", "quadrupole_coupling_size_MHz": 24.2, "highest_NQR_line_MHz": 4.02}, "Sr15": {"Vzz_1e21_V_per_m2": -3.97, "asymmetry": 0.62, "isotope": "87Sr", "quadrupole_coupling_size_MHz": 29.3, "highest_NQR_line_MHz": 4.72}, "Sr16": {"Vzz_1e21_V_per_m2": 2.04, "asymmetry": 0.77, "isotope": "87Sr", "quadrupole_coupling_size_MHz": 15.0, "highest_NQR_line_MHz": 2.38}, "V1": {"Vzz_1e21_V_per_m2": 2.21, "asymmetry": 0.89, "Vzz_axis": "towards a neighbouring O", "isotope": "51V", "quadrupole_coupling_size_MHz": 2.78, "highest_NQR_line_MHz": 0.545}, "V2": {"Vzz_1e21_V_per_m2": 4.3, "asymmetry": 0.27, "Vzz_axis": "towards a neighbouring O", "isotope": "51V", "quadrupole_coupling_size_MHz": 5.4, "highest_NQR_line_MHz": 1.15}, "V3": {"Vzz_1e21_V_per_m2": 3.58, "asymmetry": 0.34, "Vzz_axis": "along a (towards a neighbouring O)", "isotope": "51V", "quadrupole_coupling_size_MHz": 4.5, "highest_NQR_line_MHz": 0.954}, "V4": {"Vzz_1e21_V_per_m2": 4.77, "asymmetry": 0.89, "Vzz_axis": "towards a neighbouring O", "isotope": "51V", "quadrupole_coupling_size_MHz": 5.99, "highest_NQR_line_MHz": 1.18}, "V5": {"Vzz_1e21_V_per_m2": -5.49, "asymmetry": 0.91, "Vzz_axis": "towards a neighbouring O", "isotope": "51V", "quadrupole_coupling_size_MHz": 6.9, "highest_NQR_line_MHz": 1.35}, "V6": {"Vzz_1e21_V_per_m2": 5.52, "asymmetry": 0.57, "Vzz_axis": "towards a neighbouring O", "isotope": "51V", "quadrupole_coupling_size_MHz": 6.94, "highest_NQR_line_MHz": 1.44}, "V7": {"Vzz_1e21_V_per_m2": -3.62, "asymmetry": 0.98, "isotope": "51V", "quadrupole_coupling_size_MHz": 4.55, "highest_NQR_line_MHz": 0.874}, "V8": {"Vzz_1e21_V_per_m2": -5.33, "asymmetry": 0.62, "Vzz_axis": "along a (towards a neighbouring O)", "isotope": "51V", "quadrupole_coupling_size_MHz": 6.7, "highest_NQR_line_MHz": 1.38}, "V9": {"Vzz_1e21_V_per_m2": -6.34, "asymmetry": 0.79, "Vzz_axis": "towards a neighbouring O", "isotope": "51V", "quadrupole_coupling_size_MHz": 7.97, "highest_NQR_line_MHz": 1.59}, "V10": {"Vzz_1e21_V_per_m2": 4.54, "asymmetry": 0.32, "Vzz_axis": "along a (towards a neighbouring O)", "isotope": "51V", "quadrupole_coupling_size_MHz": 5.7, "highest_NQR_line_MHz": 1.21}, "V11": {"Vzz_1e21_V_per_m2": -0.61, "asymmetry": 0.54, "Vzz_axis": "along a (towards a neighbouring O)", "isotope": "51V", "quadrupole_coupling_size_MHz": 0.767, "highest_NQR_line_MHz": 0.159}, "V12": {"Vzz_1e21_V_per_m2": -5.36, "asymmetry": 0.4, "Vzz_axis": "along a (towards a neighbouring O)", "isotope": "51V", "quadrupole_coupling_size_MHz": 6.75, "highest_NQR_line_MHz": 1.42}, "O1": {"Vzz_1e21_V_per_m2": 3.57, "asymmetry": 0.21, "isotope": "17O", "quadrupole_coupling_size_MHz": 2.21, "highest_NQR_line_MHz": 0.657}, "O2": {"Vzz_1e21_V_per_m2": 1.44, "asymmetry": 0.32, "isotope": "17O", "quadrupole_coupling_size_MHz": 0.894, "highest_NQR_line_MHz": 0.263}, "O3": {"Vzz_1e21_V_per_m2": 3.38, "asymmetry": 0.05, "isotope": "17O", "quadrupole_coupling_size_MHz": 2.09, "highest_NQR_line_MHz": 0.628}, "O4": {"Vzz_1e21_V_per_m2": 2.93, "asymmetry": 0.76, "isotope": "17O", "quadrupole_coupling_size_MHz": 1.81, "highest_NQR_line_MHz": 0.499}, "O5": {"Vzz_1e21_V_per_m2": 3.77, "asymmetry": 0.28, "isotope": "17O", "quadrupole_coupling_size_MHz": 2.34, "highest_NQR_line_MHz": 0.69}, "O6": {"Vzz_1e21_V_per_m2": 2.92, "asymmetry": 0.25, "isotope": "17O", "quadrupole_coupling_size_MHz": 1.81, "highest_NQR_line_MHz": 0.536}, "O7": {"Vzz_1e21_V_per_m2": 4.21, "asymmetry": 0.58, "isotope": "17O", "quadrupole_coupling_size_MHz": 2.6, "highest_NQR_line_MHz": 0.738}, "O8": {"Vzz_1e21_V_per_m2": 2.23, "asymmetry": 0.59, "isotope": "17O", "quadrupole_coupling_size_MHz": 1.38, "highest_NQR_line_MHz": 0.391}, "O9": {"Vzz_1e21_V_per_m2": 2.66, "asymmetry": 0.81, "isotope": "17O", "quadrupole_coupling_size_MHz": 1.65, "highest_NQR_line_MHz": 0.45}, "O10": {"Vzz_1e21_V_per_m2": 5.29, "asymmetry": 0.06, "isotope": "17O", "quadrupole_coupling_size_MHz": 3.27, "highest_NQR_line_MHz": 0.982}, "O11": {"Vzz_1e21_V_per_m2": 3.79, "asymmetry": 0.01, "isotope": "17O", "quadrupole_coupling_size_MHz": 2.35, "highest_NQR_line_MHz": 0.704}, "O12": {"Vzz_1e21_V_per_m2": 1.86, "asymmetry": 0.66, "isotope": "17O", "quadrupole_coupling_size_MHz": 1.15, "highest_NQR_line_MHz": 0.322}, "O13": {"Vzz_1e21_V_per_m2": 3.96, "asymmetry": 0.1, "isotope": "17O", "quadrupole_coupling_size_MHz": 2.45, "highest_NQR_line_MHz": 0.734}, "O14": {"Vzz_1e21_V_per_m2": 3.7, "asymmetry": 0.62, "isotope": "17O", "quadrupole_coupling_size_MHz": 2.29, "highest_NQR_line_MHz": 0.645}, "O15": {"Vzz_1e21_V_per_m2": 3.88, "asymmetry": 0.79, "isotope": "17O", "quadrupole_coupling_size_MHz": 2.4, "highest_NQR_line_MHz": 0.657}, "O16": {"Vzz_1e21_V_per_m2": 4.4, "asymmetry": 0.1, "isotope": "17O", "quadrupole_coupling_size_MHz": 2.72, "highest_NQR_line_MHz": 0.816}, "O17": {"Vzz_1e21_V_per_m2": 2.61, "asymmetry": 0.21, "isotope": "17O", "quadrupole_coupling_size_MHz": 1.61, "highest_NQR_line_MHz": 0.48}, "O18": {"Vzz_1e21_V_per_m2": 2.41, "asymmetry": 0.73, "isotope": "17O", "quadrupole_coupling_size_MHz": 1.49, "highest_NQR_line_MHz": 0.413}, "O19": {"Vzz_1e21_V_per_m2": 2.87, "asymmetry": 0.13, "isotope": "17O", "quadrupole_coupling_size_MHz": 1.77, "highest_NQR_line_MHz": 0.531}, "O20": {"Vzz_1e21_V_per_m2": 4.7, "asymmetry": 0.77, "isotope": "17O", "quadrupole_coupling_size_MHz": 2.91, "highest_NQR_line_MHz": 0.798}, "O21": {"Vzz_1e21_V_per_m2": 2.4, "asymmetry": 0.19, "isotope": "17O", "quadrupole_coupling_size_MHz": 1.49, "highest_NQR_line_MHz": 0.443}, "O22": {"Vzz_1e21_V_per_m2": -4.01, "asymmetry": 0.57, "isotope": "17O", "quadrupole_coupling_size_MHz": 2.48, "highest_NQR_line_MHz": 0.706}, "O23": {"Vzz_1e21_V_per_m2": 3.37, "asymmetry": 0.05, "isotope": "17O", "quadrupole_coupling_size_MHz": 2.09, "highest_NQR_line_MHz": 0.626}, "O24": {"Vzz_1e21_V_per_m2": 3.78, "asymmetry": 0.27, "isotope": "17O", "quadrupole_coupling_size_MHz": 2.34, "highest_NQR_line_MHz": 0.693}, "O25": {"Vzz_1e21_V_per_m2": -3.77, "asymmetry": 0.92, "isotope": "17O", "quadrupole_coupling_size_MHz": 2.34, "highest_NQR_line_MHz": 0.626}, "O26": {"Vzz_1e21_V_per_m2": 4.26, "asymmetry": 0.56, "isotope": "17O", "quadrupole_coupling_size_MHz": 2.63, "highest_NQR_line_MHz": 0.75}, "O27": {"Vzz_1e21_V_per_m2": -2.09, "asymmetry": 0.12, "isotope": "17O", "quadrupole_coupling_size_MHz": 1.29, "highest_NQR_line_MHz": 0.386}, "O28": {"Vzz_1e21_V_per_m2": 4.04, "asymmetry": 0.14, "isotope": "17O", "quadrupole_coupling_size_MHz": 2.5, "highest_NQR_line_MHz": 0.747}, "O29": {"Vzz_1e21_V_per_m2": 4.76, "asymmetry": 0.79, "isotope": "17O", "quadrupole_coupling_size_MHz": 2.95, "highest_NQR_line_MHz": 0.807}, "O30": {"Vzz_1e21_V_per_m2": 2.5, "asymmetry": 0.13, "isotope": "17O", "quadrupole_coupling_size_MHz": 1.55, "highest_NQR_line_MHz": 0.462}, "O31": {"Vzz_1e21_V_per_m2": 2.43, "asymmetry": 0.63, "isotope": "17O", "quadrupole_coupling_size_MHz": 1.5, "highest_NQR_line_MHz": 0.422}, "O32": {"Vzz_1e21_V_per_m2": 3.71, "asymmetry": 0.63, "isotope": "17O", "quadrupole_coupling_size_MHz": 2.3, "highest_NQR_line_MHz": 0.647}, "O33": {"Vzz_1e21_V_per_m2": 2.78, "asymmetry": 0.42, "isotope": "17O", "quadrupole_coupling_size_MHz": 1.72, "highest_NQR_line_MHz": 0.499}, "O34": {"Vzz_1e21_V_per_m2": 3.87, "asymmetry": 0.79, "isotope": "17O", "quadrupole_coupling_size_MHz": 2.39, "highest_NQR_line_MHz": 0.656}, "O35": {"Vzz_1e21_V_per_m2": 2.21, "asymmetry": 0.05, "isotope": "17O", "quadrupole_coupling_size_MHz": 1.37, "highest_NQR_line_MHz": 0.411}, "O36": {"Vzz_1e21_V_per_m2": 2.49, "asymmetry": 0.26, "isotope": "17O", "quadrupole_coupling_size_MHz": 1.54, "highest_NQR_line_MHz": 0.456}, "O37": {"Vzz_1e21_V_per_m2": 3.06, "asymmetry": 0.9, "isotope": "17O", "quadrupole_coupling_size_MHz": 1.89, "highest_NQR_line_MHz": 0.509}, "O38": {"Vzz_1e21_V_per_m2": 3.43, "asymmetry": 0.15, "isotope": "17O", "quadrupole_coupling_size_MHz": 2.12, "highest_NQR_line_MHz": 0.634}, "O39": {"Vzz_1e21_V_per_m2": 5.38, "asymmetry": 0.57, "isotope": "17O", "quadrupole_coupling_size_MHz": 3.33, "highest_NQR_line_MHz": 0.947}}}, "structure": {"cell": {"a": 7.715, "b": 8.628, "c": 14.308, "alpha": 79.55, "beta": 82.26, "gamma": 63.45}, "sites": [["Sr", "1a", 0, 0, 0], ["Sr", "1a", 0.0267, 0.0703, 0.7332], ["Sr", "1a", 0.1624, 0.3757, 0.5448], ["Sr", "1a", 0.1919, 0.4439, 0.2741], ["Sr", "1a", 0.2314, 0.5111, 0.0004], ["Sr", "1a", 0.2685, 0.5757, 0.7341], ["Sr", "1a", 0.4168, 0.8659, 0.5442], ["Sr", "1a", 0.4492, 0.9307, 0.2742], ["Sr", "1a", 0.4827, -0.0001, 0.0004], ["Sr", "1a", 0.5184, 0.0698, 0.7367], ["Sr", "1a", 0.6731, 0.3748, 0.5445], ["Sr", "1a", 0.71, 0.4439, 0.2741], ["Sr", "1a", 0.7397, 0.5116, 0.0005], ["Sr", "1a", 0.7703, 0.5779, 0.7343], ["Sr", "1a", 0.928, 0.8664, 0.5438], ["Sr", "1a", 0.9658, 0.9308, 0.2741], ["V", "1a", 0.0611, 0.1544, 0.4134], ["V", "1a", 0.097, 0.22, 0.1373], ["V", "1a", 0.1298, 0.2915, 0.8611], ["V", "1a", 0.3122, 0.6506, 0.4157], ["V", "1a", 0.346, 0.7203, 0.1405], ["V", "1a", 0.383, 0.7863, 0.8598], ["V", "1a", 0.5601, 0.1471, 0.4307], ["V", "1a", 0.5984, 0.2239, 0.1245], ["V", "1a", 0.6309, 0.2933, 0.857], ["V", "1a", 0.8106, 0.6526, 0.418], ["V", "1a", 0.8472, 0.7186, 0.1398], ["V", "1a", 0.879, 0.797, 0.8573], ["O", "1a", -0.0007, 0.5501, 0.868], ["O", "1a", 0.0451, 0.1159, 0.5542], ["O", "1a", 0.0535, 0.6539, 0.4142], ["O", "1a", 0.0801, 0.1871, 0.2711], ["O", "1a", 0.1044, 0.7167, 0.141], ["O", "1a", 0.1123, 0.2557, 0.0044], ["O", "1a", 0.1295, 0.7913, 0.8624], ["O", "1a", 0.1458, 0.3294, 0.7214], ["O", "1a", 0.1877, 0.9004, 0.4138], ["O", "1a", 0.2231, 0.9684, 0.1365], ["O", "1a", 0.258, 0.034, 0.8648], ["O", "1a", 0.2905, 0.622, 0.5569], ["O", "1a", 0.3262, 0.6916, 0.2785], ["O", "1a", 0.3299, 0.1596, 0.4028], ["O", "1a", 0.3507, 0.2202, 0.1391], ["O", "1a", 0.3691, 0.7419, 0.0038], ["O", "1a", 0.3733, 0.2915, 0.8631], ["O", "1a", 0.3967, 0.831, 0.7178], ["O", "1a", 0.4321, 0.4102, 0.4164], ["O", "1a", 0.4785, 0.4471, 0.1573], ["O", "1a", 0.5017, 0.5504, 0.8588], ["O", "1a", 0.5412, 0.1203, 0.5601], ["O", "1a", 0.5685, 0.6537, 0.4144], ["O", "1a", 0.5913, 0.7168, 0.1407], ["O", "1a", 0.6124, 0.2593, 0.9981], ["O", "1a", 0.6306, 0.7915, 0.8629], ["O", "1a", 0.6498, 0.3245, 0.7199], ["O", "1a", 0.6847, 0.9085, 0.4107], ["O", "1a", 0.7099, 0.9852, 0.1552], ["O", "1a", 0.7605, 0.0311, 0.8622], ["O", "1a", 0.794, 0.6177, 0.5569], ["O", "1a", 0.792, 0.1596, 0.403], ["O", "1a", 0.8301, 0.686, 0.2725], ["O", "1a", 0.8424, 0.2201, 0.1392], ["O", "1a", 0.8538, 0.7704, 0.0108], ["O", "1a", 0.8863, 0.2916, 0.8631], ["O", "1a", 0.8994, 0.8242, 0.7195], ["O", "1a", 0.9378, 0.4009, 0.4136], ["O", "1a", 0.9699, 0.4744, 0.1373]], "relaxed_in": "r²SCAN+U (U = 1 eV on V)", "starting_structure": "a calculated one from the Materials Project"}, "ground_state": {"method": "r²SCAN+U", "program": "dft", "energy_above_hull_meV_per_atom": 0, "magnetic_order": "ferrimagnetic", "kind_of_order_is_decided_in_this_method": false}, "notes_on_the_results": {"notes": ["By Löwdin's projections, V5's d orbitals hold 3.21 electrons, and dxy + dx²−y² − (dxz + dyz)/2 − dz² is −0.29, with z along the axis of Vzz; V6's d orbitals hold 3.21 electrons, and dxy + dx²−y² − (dxz + dyz)/2 − dz² is +0.58, with z along the axis of Vzz; V9's d orbitals hold 3.29 electrons, and dxy + dx²−y² − (dxz + dyz)/2 − dz² is −0.51, with z along the axis of Vzz. These counts move charge from anions to cations, so they compare only between sites with like neighbours, and to about 0.03 electron. A positive imbalance makes Vzz more positive, but uneven p orbitals, which aren't counted, often outweigh it.", "Where the asymmetry is near 1, Vzz's sign and axis say little.", "The remaining notes are on the crystal's structure and ground state.", "The magnetic order is undecided, since the lowest states are too close to rank with confidence.", "The electrons with a U may settle in several states, and this is the lowest that a search found in this cell."]}, "run_times": {"this_property": ["r²SCAN+U single point with electric field gradients (67 atoms, 140 k-points, spin-polarised): 39 min on 32 vCPUs (AMD EPYC).", "r²SCAN+U single point (67 atoms, 140 k-points, spin-polarised): 48 min on 32 vCPUs (AMD EPYC).", "Together these used 47 vCPU-hours."]}}